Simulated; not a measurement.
{"material": "CuAu(101) on B-ended VB₂(0001) (aluminium diboride structure)", "family": "metal films on borides", "design": {"metal": "CuAu(101)", "substrate": "VB2(0001):B"}, "interface": "CuAu(101) on B-ended VB₂(0001) (aluminium diboride structure)", "metal_structure": "L1₀", "model": "A clean film on a clean face, at 0 K. It is strained to a common cell with at least six of its atoms to a layer, and never to a smaller one or a multiple of that, even where the two lattices match, so it usually meets the face at many different sites. The work of adhesion is the work to part them, or twice the metal's surface energy if that is less. The contact angle follows from it by the Young–Dupré equation.", "method": "r²SCAN+rVV10 with PAW at 450 eV, in the DFT code. The learned potential PET-MAD searched for the face's reconstruction and the film's placing, and DFT relaxed the lowest that it found, with the ceramic's lower half held and the film's outer layers rigid. There is no dipole correction. Each material's crystal and surface energy, and an insulator's band edges, were calculated once beforehand, and aren't among this design's timed runs.", "check_against_measurements": {"summary": "The work of adhesion was compared with published wetting, mostly read at second hand (Samsonov 1973, Passerone 2006 and 2007, and others). Nearly all is of liquid drops, whose works were divided by 0.78, the median ratio of the liquids' measured tensions to the calculated surface energies. On 18 pairs, changes were 1.21 J/m² off, against 1.36 for predicting none. All 18 were calculated to wet fully, though 13 were measured at over 90°, perhaps on oxidised faces. Each value is then twice the metal's surface energy, whatever the substrate. With one disputed pair, Cu on TiB₂, the method is no better than predicting no change. The height is unchecked. Those pairs are all on TiB₂, ZrB₂ and HfB₂, so the other borides are unchecked, as are films of Sb, Bi and compounds.", "properties": {"work of adhesion": {"bar": "missed, with an error in a change of 1.21 J/m² where at most 0.45 was allowed, and 55% of signs right where 80% were needed", "least_change_taken_as_resolved": "1.3 J/m²"}}}, "warnings": ["The film is perfectly ordered, and none of its elements is let gather at a face. Its contact angle is only formal."], "work_of_adhesion_J_per_m2": 2.76, "work_to_part_J_per_m2": 2.76, "work_to_part_before_sides_relax_J_per_m2": 3.08, "work_to_part_by_PET_MAD_J_per_m2": 2.13, "given_back_as_sides_relax_J_per_m2": {"film": 0.29, "ceramic": 0.03}, "contact_angle_degrees": 16, "metal_surface_energy_J_per_m2": 1.41, "ceramic_surface_energy_mean_of_both_faces_J_per_m2": 3.79, "first_layer_above_highest_ceramic_atom_angstrom": 2.0, "first_layer_to_nearest_ceramic_atom": {"Au–B": {"least_angstrom": 2.29, "mean_angstrom": 2.37, "film_atoms": 6, "film_atoms_near_the_least": 6, "near_means_within_angstrom": 0.35}, "Au–V": {"least_angstrom": 3.86, "mean_angstrom": 3.97, "film_atoms": 6, "film_atoms_near_the_least": 6, "near_means_within_angstrom": 0.35}, "Cu–B": {"least_angstrom": 2.09, "mean_angstrom": 2.15, "film_atoms": 6, "film_atoms_near_the_least": 6, "near_means_within_angstrom": 0.35}, "Cu–V": {"least_angstrom": 2.96, "mean_angstrom": 3.53, "film_atoms": 6, "film_atoms_near_the_least": 2, "near_means_within_angstrom": 0.35}}, "in_the_top_angstrom_of_a_cell_of_the_bare_face": "2 B", "area_angstrom2": 77.1, "film_principal_strains": [0.0637, -0.0642], "angle_as_laid_between_film_shortest_in_plane_bond_and_face_shortest_repeat_degrees": 19.1, "k_mesh": [5, 2, 1], "crystals": ["CuAu is indexed in P4/mmm, with a = 2.845 Å, c = 3.533 Å, as DFT relaxed it. It started from the Crystallography Open Database's entry 9004223, which PET-MAD relaxed first."], "structure_relaxed_by_PET_MAD": {"cell_angstrom": [[4.475, 2.584, 0.0], [-7.459, 12.919, 0.0], [0.0, 0.0, 27.172]], "elements": ["B", "B", "B", "B", "B", "B", "B", "B", "B", "B", "B", "B", "B", "B", "B", "B", "B", "B", "B", "B", "V", "V", "V", "V", "V", "V", "V", "V", "V", "V", "B", "B", "B", "B", "B", "B", "B", "B", "B", "B", "B", "B", "B", "B", "B", "B", "B", "B", "B", "B", "V", "V", "V", "V", "V", "V", "V", "V", "V", "V", "B", "B", "B", "B", "B", "B", "B", "B", "B", "B", "B", "B", "B", "B", "B", "B", "B", "B", "B", "B", "V", "V", "V", "V", "V", "V", "V", "V", "V", "V", "Cu", "Cu", "Cu", "Cu", "Cu", "Cu", "Au", "Au", "Au", "Au", "Au", "Au", "Cu", "Cu", "Cu", "Cu", "Cu", "Cu", "Au", "Au", "Au", "Au", "Au", "Au", "Cu", "Cu", "Cu", "Cu", "Cu", "Cu", "Au", "Au", "Au", "Au", "Au", "Au", "Cu", "Cu", "Cu", "Cu", "Cu", "Cu", "Au", "Au", "Au", "Au", "Au", "Au"], "positions_angstrom": [[-1.497, 11.187, 12.905], [-4.485, 11.202, 12.906], [0.025, 8.606, 12.902], [-2.999, 8.622, 12.895], [1.504, 6.023, 12.829], [-1.468, 6.012, 12.891], [2.983, 3.446, 12.896], [0.01, 3.431, 12.9], [-3.026, 13.799, 12.899], [-5.966, 13.786, 12.842], [-4.468, 9.464, 12.891], [-3.012, 12.06, 12.895], [-2.981, 6.884, 12.9], [-1.493, 9.484, 12.902], [-1.49, 4.292, 12.922], [0.045, 6.868, 12.913], [0.003, 1.734, 12.902], [1.501, 4.306, 12.885], [-5.992, 12.078, 12.895], [-4.485, 14.648, 12.829], [-1.491, 12.916, 11.377], [-4.484, 12.914, 11.362], [-0.0, 10.328, 11.377], [-2.988, 10.342, 11.376], [1.503, 7.757, 11.369], [-1.491, 7.752, 11.378], [2.979, 5.172, 11.362], [0.007, 5.163, 11.371], [4.472, 2.591, 11.359], [1.489, 2.582, 11.364], [-1.493, 11.197, 9.871], [-4.478, 11.194, 9.867], [0.0, 8.613, 9.869], [-2.983, 8.613, 9.872], [1.492, 6.03, 9.859], [-1.489, 6.031, 9.868], [2.982, 3.446, 9.862], [-0.0, 3.446, 9.861], [-2.985, 13.779, 9.866], [1.49, 0.862, 9.856], [-4.476, 9.473, 9.87], [-2.984, 12.057, 9.866], [-2.981, 6.891, 9.869], [-1.492, 9.473, 9.871], [-1.49, 4.308, 9.865], [0.002, 6.892, 9.87], [-0.001, 1.724, 9.86], [1.492, 4.307, 9.861], [-5.97, 12.055, 9.865], [2.982, 1.723, 9.856], [-5.967, 10.335, 8.37], [-4.475, 12.919, 8.37], [-4.475, 7.751, 8.37], [-2.983, 10.335, 8.37], [-2.983, 5.167, 8.37], [-1.492, 7.751, 8.37], [-1.492, 2.584, 8.37], [-0.0, 5.167, 8.37], [0.0, 0.0, 8.37], [1.492, 2.584, 8.37], [-1.493, 11.197, 6.822], [-4.477, 11.197, 6.822], [-0.002, 8.613, 6.822], [-2.985, 8.613, 6.822], [1.49, 6.029, 6.822], [-1.493, 6.029, 6.822], [2.982, 3.446, 6.822], [-0.002, 3.446, 6.822], [-2.985, 13.78, 6.822], [1.49, 0.862, 6.822], [-4.476, 9.474, 6.821], [-2.985, 12.058, 6.821], [-2.985, 6.891, 6.821], [-1.493, 9.474, 6.821], [-1.493, 4.307, 6.821], [-0.001, 6.891, 6.821], [-0.001, 1.723, 6.821], [1.49, 4.307, 6.821], [-5.968, 12.058, 6.821], [2.982, 1.723, 6.821], [-1.494, 12.919, 5.5], [-4.477, 12.919, 5.5], [-0.002, 10.336, 5.5], [-2.985, 10.336, 5.5], [1.49, 7.752, 5.5], [-1.494, 7.752, 5.5], [2.981, 5.168, 5.5], [-0.002, 5.168, 5.5], [4.473, 2.584, 5.5], [1.49, 2.584, 5.5], [1.312, 6.254, 14.875], [-3.157, 18.113, 14.899], [3.071, 10.324, 14.342], [-1.634, 12.952, 14.362], [0.724, 11.633, 14.884], [0.501, 16.992, 14.838], [0.934, 8.94, 15.169], [3.484, 7.663, 15.097], [-1.51, 10.337, 15.175], [-1.854, 15.869, 15.039], [0.5, 14.297, 15.172], [-5.304, 16.688, 15.064], [2.429, 8.292, 17.349], [-2.321, 19.963, 17.172], [-0.22, 9.648, 17.379], [-1.099, 14.867, 17.311], [1.612, 13.516, 17.374], [-3.723, 16.105, 17.105], [0.182, 7.007, 17.163], [-4.517, 18.598, 17.219], [2.038, 10.895, 17.127], [-3.306, 13.538, 17.216], [-0.648, 12.269, 17.136], [-1.557, 17.484, 17.268], [1.588, 6.233, 19.456], [-3.135, 17.86, 19.456], [3.329, 10.109, 19.456], [-2.141, 12.692, 19.456], [0.594, 11.4, 19.456], [-0.401, 16.568, 19.456], [1.091, 8.817, 19.456], [3.826, 7.525, 19.456], [2.831, 12.692, 19.456], [-2.638, 15.276, 19.456], [0.097, 13.984, 19.456], [-0.898, 19.152, 19.456], [2.273, 7.758, 21.672], [-2.451, 19.385, 21.672], [-0.462, 9.05, 21.672], [-1.456, 14.217, 21.672], [1.279, 12.925, 21.672], [-4.191, 15.509, 21.672], [4.511, 9.05, 21.672], [-4.688, 18.093, 21.672], [1.776, 10.342, 21.672], [0.781, 15.509, 21.672], [-0.959, 11.634, 21.672], [-1.954, 16.801, 21.672]]}, "structure_relaxed_by_DFT": {"cell_angstrom": [[4.475, 2.584, 0.0], [-7.459, 12.919, 0.0], [0.0, 0.0, 27.172]], "elements": ["B", "B", "B", "B", "B", "B", "B", "B", "B", "B", "B", "B", "B", "B", "B", "B", "B", "B", "B", "B", "V", "V", "V", "V", "V", "V", "V", "V", "V", "V", "B", "B", "B", "B", "B", "B", "B", "B", "B", "B", "B", "B", "B", "B", "B", "B", "B", "B", "B", "B", "V", "V", "V", "V", "V", "V", "V", "V", "V", "V", "B", "B", "B", "B", "B", "B", "B", "B", "B", "B", "B", "B", "B", "B", "B", "B", "B", "B", "B", "B", "V", "V", "V", "V", "V", "V", "V", "V", "V", "V", "Cu", "Cu", "Cu", "Cu", "Cu", "Cu", "Au", "Au", "Au", "Au", "Au", "Au", "Cu", "Cu", "Cu", "Cu", "Cu", "Cu", "Au", "Au", "Au", "Au", "Au", "Au", "Cu", "Cu", "Cu", "Cu", "Cu", "Cu", "Au", "Au", "Au", "Au", "Au", "Au", "Cu", "Cu", "Cu", "Cu", "Cu", "Cu", "Au", "Au", "Au", "Au", "Au", "Au"], "positions_angstrom": [[-1.499, 11.189, 12.892], [-4.482, 11.209, 12.891], [0.032, 8.61, 12.889], [-3.0, 8.625, 12.875], [1.509, 6.02, 12.814], [-1.466, 6.008, 12.876], [2.978, 3.445, 12.882], [0.007, 3.431, 12.869], [-3.028, 13.805, 12.875], [-5.972, 13.791, 12.85], [-4.463, 9.468, 12.871], [-3.015, 12.063, 12.881], [-2.978, 6.882, 12.887], [-1.487, 9.491, 12.893], [-1.486, 4.295, 12.912], [0.048, 6.868, 12.89], [-0.005, 1.733, 12.884], [1.5, 4.298, 12.88], [-5.99, 12.084, 12.872], [-4.488, 14.65, 12.801], [-1.492, 12.918, 11.394], [-4.48, 12.913, 11.352], [0.001, 10.329, 11.369], [-2.985, 10.341, 11.368], [1.501, 7.759, 11.361], [-1.49, 7.75, 11.395], [2.985, 5.173, 11.358], [0.01, 5.163, 11.365], [4.467, 2.587, 11.35], [1.488, 2.581, 11.354], [-1.491, 11.196, 9.869], [-4.477, 11.194, 9.864], [0.001, 8.613, 9.866], [-2.982, 8.613, 9.869], [1.492, 6.031, 9.86], [-1.488, 6.032, 9.866], [2.982, 3.445, 9.859], [-0.0, 3.446, 9.857], [-2.984, 13.777, 9.862], [1.49, 0.86, 9.857], [-4.475, 9.473, 9.868], [-2.983, 12.056, 9.862], [-2.98, 6.891, 9.866], [-1.491, 9.473, 9.87], [-1.49, 4.308, 9.863], [0.002, 6.892, 9.867], [-0.001, 1.724, 9.857], [1.492, 4.308, 9.86], [-5.969, 12.054, 9.861], [2.983, 1.721, 9.854], [-5.967, 10.335, 8.37], [-4.475, 12.919, 8.37], [-4.475, 7.751, 8.37], [-2.983, 10.335, 8.37], [-2.983, 5.167, 8.37], [-1.492, 7.751, 8.37], [-1.492, 2.584, 8.37], [0.0, 5.167, 8.37], [0.0, 0.0, 8.37], [1.492, 2.584, 8.37], [-1.493, 11.197, 6.822], [-4.477, 11.197, 6.822], [-0.002, 8.613, 6.822], [-2.985, 8.613, 6.822], [1.49, 6.029, 6.822], [-1.493, 6.029, 6.822], [2.982, 3.446, 6.822], [-0.002, 3.446, 6.822], [-2.985, 13.78, 6.822], [1.49, 0.862, 6.822], [-4.476, 9.474, 6.821], [-2.985, 12.058, 6.821], [-2.985, 6.891, 6.821], [-1.493, 9.474, 6.821], [-1.493, 4.307, 6.821], [-0.001, 6.891, 6.821], [-0.001, 1.723, 6.821], [1.49, 4.307, 6.821], [-5.968, 12.058, 6.821], [2.982, 1.723, 6.821], [-1.494, 12.919, 5.5], [-4.477, 12.919, 5.5], [-0.002, 10.336, 5.5], [-2.985, 10.336, 5.5], [1.49, 7.752, 5.5], [-1.494, 7.752, 5.5], [2.981, 5.168, 5.5], [-0.002, 5.168, 5.5], [4.473, 2.584, 5.5], [1.49, 2.584, 5.5], [1.323, 6.307, 14.872], [-3.067, 18.153, 14.909], [3.108, 10.331, 14.352], [-1.677, 12.99, 14.381], [0.732, 11.641, 14.868], [0.439, 16.992, 14.834], [0.957, 8.974, 15.168], [3.506, 7.689, 15.093], [-1.509, 10.364, 15.162], [-1.888, 15.826, 15.04], [0.483, 14.297, 15.172], [-5.247, 16.756, 15.074], [2.432, 8.336, 17.312], [-2.321, 19.995, 17.138], [-0.212, 9.692, 17.339], [-1.058, 14.923, 17.301], [1.649, 13.585, 17.343], [-3.703, 16.151, 17.113], [0.18, 7.045, 17.133], [-4.527, 18.641, 17.171], [2.036, 10.946, 17.098], [-3.264, 13.587, 17.162], [-0.608, 12.317, 17.087], [-1.529, 17.516, 17.192], [1.576, 6.217, 19.4], [-3.148, 17.843, 19.4], [3.316, 10.092, 19.4], [-2.153, 12.676, 19.4], [0.582, 11.384, 19.4], [-0.413, 16.552, 19.4], [1.079, 8.8, 19.4], [3.814, 7.509, 19.4], [2.819, 12.676, 19.4], [-2.65, 15.26, 19.4], [0.084, 13.968, 19.4], [-0.91, 19.135, 19.4], [2.261, 7.742, 21.616], [-2.463, 19.368, 21.616], [-0.474, 9.033, 21.616], [-1.468, 14.201, 21.616], [1.266, 12.909, 21.616], [-4.203, 15.493, 21.616], [4.498, 9.033, 21.616], [-4.701, 18.076, 21.616], [1.764, 10.325, 21.616], [0.769, 15.493, 21.616], [-0.971, 11.617, 21.616], [-1.966, 16.784, 21.616]]}, "run_times": ["search of a film's placings with PET-MAD (138 atoms): 128 s on 16 vCPUs (Intel Xeon).", "r²SCAN+rVV10 relaxation of a slab, 5 runs (48 to 138 atoms): 88 to 715 s each on 16 vCPUs (AMD EPYC, Intel Xeon)."]}